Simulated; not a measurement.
{"property": "hyperfine couplings of a paramagnetic defect, as ESR and ENDOR would see them", "host": "wurtzite GaN", "formula": "GaN", "defect": "As on a site of N next to Fe on a site of Ga", "symbol": "As_N–Fe_Ga", "charge": -1, "spin_S": "2", "method": "Every coupling is calculated by DFT, and not measured, in the plane-wave PAW program VASP 6.6.1 (a patched build), with the tensors as in Szász, Hornos, Marsman and Gali (Phys. Rev. B 88, 075202). Each is under its method's name: the screened hybrid HSE06; DD-PBE0, an unscreened hybrid with a share of 1/ε∞ = 0.184 of exact exchange (with ε∞ from r²SCAN in our DFT code); the meta-GGA r²SCAN; or the GGA PBEsol. With less exact exchange a trapped carrier tends to spread further. The cell has 156 sites, on r²SCAN's lattice from our DFT code, with one mean-value k-point, a cutoff of 405 eV and the PAW files As_GW, Fe_pv, Ga_d_GW and N. The starting structure and the spin came from an earlier search over sites, shapes and spins, in r²SCAN and HSE06 in our DFT code. HSE06 relaxed it at that spin, aiming at forces under 0.05 eV/Å. Each method was then made self-consistent at that one structure and spin, from HSE06's orbitals. To show the one k-point's error, which is probably smaller in the hybrids, PBEsol was also run on a 2×2×2 Monkhorst–Pack mesh. The contact term includes VASP's perturbative term for the core's polarisation at Fe and N, which VASP finds with a GGA's potential in every method. It leaves out the frozen core's polarisation at As and Ga. No zero-field splitting is given, since this method can't give one for spins on heavier atoms or on separate anions. The calculation is scalar-relativistic, with no spin–orbit coupling, and so has no g shift and no orbital term. It has no vibrations either. Nuclear spins, moments and abundances are from EasySpin's table, after Stone (IAEA INDC(NDS)-0658 and 0650).", "lab_check": "For transition-metal guests' own nuclei, the method missed its check against 28 measured couplings: HSE06's median error in a coupling's size was 39%, with 8 within 30%. DD-PBE0's was 39%, r²SCAN's 51% and PBEsol's 48%. Even the 16 d³ and d⁵ ions of V to Fe, which have little orbital moment, were all too small in size in HSE06, by 30 to 57%. The 5 d⁷ and d⁸ ions of Co, Ni and Cu, whose orbital term is left out, were all too large, by 15 to 216%. For nuclei other than transition-metal guests' own, the method passed its check against 73 measured couplings of 45 centres: HSE06's median error in a coupling's size was 7%, with 65 within 30%. DD-PBE0's was 7%, r²SCAN's 10% and PBEsol's 19%. HSE06's median error in 16 measured quadrupole couplings' sizes was 8%, and 58 of 71 centres had the point group of their source's model. Signs weren't checked, and many of the measured values were read from abstracts or from others' tables. Another 8 measured centres have no finished calculation.", "known_error": "In tests in HSE06 on a few centres, the largest coupling of the atom with the most spin changed by up to 7% in a cell twice as large (5 centres, in SiC, AlN, Si₃N₄ and HfO₂), by up to 3% with a higher cutoff and finer grids (9 centres), and by under 1% when relaxed further (10). In the first two of those tests, weaker couplings changed by up to 11% and 6%. All of those were at the Γ point. For five more centres in smaller cells of InGaZnO₄, In₂O₃ and ZnO, three of them at a mean-value point, the higher cutoff and finer grids changed none by over 4%. In narrower gaps the spin reaches further, and the errors are larger: for Se⁺ in Si, in PBEsol, 512 sites on a mesh changed the nearest Si's coupling by about 20%, and a weaker one by over a factor of two. Each PAW file was tested on a few small radicals or free ions, against all-electron X2C in PySCF in the same functional, with the coupling's operator by our own code. Each isotope below has VASP's error in a for the worst test with s-like spin, and for the worst with pure p or d spin, whose a comes from polarisation alone, where there was such a test. Those errors are percentages of the all-electron HSE06 value, and a positive one lies on the side away from zero. With p or d spin, much of r²SCAN's and PBEsol's difference from HSE06 in a is this error in the core's treatment, so b and the atoms' spins compare the functionals more fairly. The field gradients weren't tested in that way. Quadrupole couplings of B, Zn, Ga, Ge and In may be somewhat off. Searching 61 defects again, with three times the random moves, found a lower state at 7 of their 183 stable charges (4%).", "definitions": "Couplings are for H = S·A·I, with the state's whole spin S, and include the sign of the isotope's magnetic moment. The isotropic part a is the contact term. The axial part b is half of the dipolar principal value of largest size, so an axial tensor has a + 2b along its axis and a − b across it. At g = 2, 28.0 MHz splits a line by 1 mT. Vzz is the electric field gradient's principal value of largest size, and η is |Vxx − Vyy|/|Vzz|. In the methods other than HSE06, b and Vzz are from the principal values whose axes lie nearest to HSE06's. An atom's spin is the net spin, in electrons, of all the space that is nearer to it than to any other atom, so a vacancy's is shared among its neighbours. The parts by angular momentum are those within its PAW sphere, which misses much of a diffuse orbital and can take in some of a neighbour's. Places are in Å from the defect's middle. They and the axes are in the Cartesian frame of the primitive cell below. A small v is a vacancy.", "notes": ["Spin lies in the d shell of Fe. Except in high-spin d⁵ and octahedral d³, the missing orbital term can change its couplings by up to a factor of three, or even their sign."], "structure_in_HSE06": {"in_words": "One As lies on a 4-fold site of N, with 3 Ga at 2.26 Å and 1 Fe at 2.31 Å. One Fe lies 0.55 Å from a 4-fold site of Ga, with 3 N at 1.98 to 2.08 Å and 1 As at 2.31 Å. Those two atoms are 2.31 Å apart.", "atoms_as_element_x_y_z_spin": ["As 0.01 -0.04 1.16 0.05", "Fe -0.01 0.04 -1.16 3.54", "N -1.75 0.96 -1.37 0.08", "N 1.76 0.95 -1.36 0.08", "N 0.01 -2.02 -1.36 0.05", "Ga -1.78 0.99 2.06 0.01", "Ga 1.80 0.99 2.06 0.01", "Ga 0.01 -2.11 2.06 0.01", "N 0.01 -0.04 -3.84 0.03"]}, "spin_on_all_atoms_by_element": {"HSE06": {"As": 0.05, "Fe": 3.54, "Ga": 0.1, "N": 0.31}, "DD-PBE0": {"As": 0.06, "Fe": 3.48, "Ga": 0.12, "N": 0.34}, "r²SCAN": {"As": 0.07, "Fe": 3.41, "Ga": 0.12, "N": 0.4}, "PBEsol": {"As": 0.09, "Fe": 3.25, "Ga": 0.17, "N": 0.49}, "PBEsol on the mesh": {"As": 0.09, "Fe": 3.25, "Ga": 0.17, "N": 0.5}}, "isotopes": {"⁷⁵As": {"I": "3/2", "γ/2π_MHz/T": 7.315, "Q_barn": 0.314, "natural_abundance_percent": 100.0, "tests_on_radicals": {"with s-like spin": {"all_electron_a_in_HSE06_MHz": 1127, "VASP's_error_percent": {"HSE06": 2, "r²SCAN": -3, "PBEsol": 3}}, "with pure p spin": {"all_electron_a_in_HSE06_MHz": -25.0, "VASP's_error_percent": {"HSE06": 43, "r²SCAN": 218, "PBEsol": -30}}, "VASP's_error_in_b_in_HSE06_percent": 1}}, "⁵⁷Fe": {"I": "1/2", "γ/2π_MHz/T": 1.379, "natural_abundance_percent": 2.119, "tests_on_radicals": {"with pure d spin": {"all_electron_a_in_HSE06_MHz": -40.0, "VASP's_error_percent": {"HSE06": -3, "r²SCAN": 23, "PBEsol": 2}}}}, "⁶⁹Ga": {"I": "3/2", "γ/2π_MHz/T": 10.248, "Q_barn": 0.171, "natural_abundance_percent": 60.108, "tests_on_radicals": {"with s-like spin": {"all_electron_a_in_HSE06_MHz": 1783, "VASP's_error_percent": {"HSE06": -1, "r²SCAN": -3, "PBEsol": 0}}, "with pure p spin": {"all_electron_a_in_HSE06_MHz": -310, "VASP's_error_percent": {"HSE06": 22, "r²SCAN": 31, "PBEsol": 5}}, "VASP's_error_in_b_in_HSE06_percent": -2}}, "¹⁴N": {"I": "1", "γ/2π_MHz/T": 3.078, "Q_barn": 0.02044, "natural_abundance_percent": 99.632, "tests_on_radicals": {"with s-like spin": {"all_electron_a_in_HSE06_MHz": 127, "VASP's_error_percent": {"HSE06": 2, "r²SCAN": 13, "PBEsol": 5}}, "with pure p spin": {"all_electron_a_in_HSE06_MHz": 26.2, "VASP's_error_percent": {"HSE06": 6, "r²SCAN": 67, "PBEsol": 22}}, "VASP's_error_in_b_in_HSE06_percent": 3}}}, "about_the_shells": "No symmetry was imposed on the runs. The approximate point group has those of the crystal's operations that keep the nearby atoms within 0.07 Å (0.2 Å in a flexible network, if its bonds match), and the main spins and their couplings within 15%, in HSE06 or on a mesh if one was run. Spins and tensors are averaged over it, since the supercell and its k-point often have less symmetry than the defect. Where they split like nuclei by more than that, the group found is too low. A shell is the nuclei of one element that lie about as far from the defect's middle and whose principal values match within about 5% of the largest, by symmetry or by chance. Its values are their mean, and its place, neighbours and axis are those of one of them. Only the defect's own atoms, those with the most spin and the most strongly coupled are given, and none that lies nearly as close to the defect's image in the next cell. The values are for one frozen structure, whose spin can be gathered on fewer atoms than ESR finds. A real centre that hops or tunnels between like distortions shows their average, and one on another of the host's sites may differ. This centre's point group is instead that of a tighter relaxation in our DFT code. Its atoms' places here fit that group too, but its main spins or their tensors depart from it by over 15%, so their means are rougher than usual.", "approximate_point_group": "Cs", "shells": [{"nucleus": "⁷⁵As", "count": 1, "role": "the defect's own", "place_Å": "0.01 -0.04 1.16", "from_the_nearest_atom_with_the_most_spin_Å": 2.31, "neighbours": "3 Ga at 2.26 Å and 1 Fe at 2.31 Å", "spin_on_each_atom": {"HSE06": 0.053, "DD-PBE0": 0.06, "r²SCAN": 0.07, "PBEsol": 0.087, "PBEsol on the mesh": 0.086}, "spin_in_its_sphere_in_HSE06": {"s": 0.012, "p": 0.011, "d": 0.004}, "isotropic_a_MHz": {"HSE06": 72.1, "DD-PBE0": 75.6, "r²SCAN": 82.6, "PBEsol": 84.3, "PBEsol on the mesh": 82.5}, "axial_b_MHz": {"HSE06": 2.42, "DD-PBE0": 2.91, "r²SCAN": 3.43, "PBEsol": 4.37, "PBEsol on the mesh": 4.31}, "principal_values_in_HSE06_MHz": [76.9, 69.8, 69.5], "axis_of_b_in_HSE06": "0.00 -0.07 1.00", "quadrupole_coupling_eQVzz/h_MHz": {"HSE06": -38.3, "DD-PBE0": -34.6, "r²SCAN": -30.8, "PBEsol": -20.7, "PBEsol on the mesh": -19.3}, "η_in_HSE06": 0.04}, {"nucleus": "⁵⁷Fe", "count": 1, "role": "the defect's own and the one with the most spin in HSE06", "place_Å": "-0.01 0.04 -1.16", "neighbours": "3 N at 1.98 to 2.08 Å and 1 As at 2.31 Å", "spin_on_each_atom": {"HSE06": 3.536, "DD-PBE0": 3.48, "r²SCAN": 3.414, "PBEsol": 3.248, "PBEsol on the mesh": 3.247}, "spin_in_its_sphere_in_HSE06": {"s": 0.025, "p": 0.063, "d": 3.358}, "isotropic_a_MHz": {"HSE06": -11.6, "DD-PBE0": -11.0, "r²SCAN": -7.46, "PBEsol": -8.17, "PBEsol on the mesh": -8.22}, "core's_part_of_a_in_HSE06_MHz": -28.4, "axial_b_MHz": {"HSE06": 5.35, "DD-PBE0": 5.26, "r²SCAN": 4.88, "PBEsol": 4.77, "PBEsol on the mesh": 4.76}, "principal_values_in_HSE06_MHz": [-18.1, -15.8, -0.93], "axis_of_b_in_HSE06": "1.00 0.00 0.00"}, {"nucleus": "⁶⁹Ga", "count": 1, "place_Å": "0.01 -0.04 -5.80", "from_the_nearest_atom_with_the_most_spin_Å": 4.64, "neighbours": "4 N at 1.94 to 1.95 Å", "spin_on_each_atom": {"HSE06": 0.008, "DD-PBE0": 0.009, "r²SCAN": 0.01, "PBEsol": 0.012, "PBEsol on the mesh": 0.011}, "spin_in_its_sphere_in_HSE06": {"s": 0.003, "p": 0.005}, "isotropic_a_MHz": {"HSE06": 15.4, "DD-PBE0": 17.3, "r²SCAN": 21.6, "PBEsol": 26.9, "PBEsol on the mesh": 23.2}, "axial_b_MHz": {"HSE06": 0.99, "DD-PBE0": 1.04, "r²SCAN": 1.09, "PBEsol": 1.18, "PBEsol on the mesh": 1.19}, "principal_values_in_HSE06_MHz": [17.4, 14.4, 14.4], "axis_of_b_in_HSE06": "0.00 -0.02 1.00", "quadrupole_coupling_eQVzz/h_MHz": {"HSE06": 1.88, "DD-PBE0": 1.73, "r²SCAN": 1.7, "PBEsol": 1.23, "PBEsol on the mesh": 1.28}, "η_in_HSE06": 0.09}, {"nucleus": "⁶⁹Ga", "count": 2, "place_Å": "-1.60 2.71 -0.62", "from_the_nearest_atom_with_the_most_spin_Å": 3.15, "neighbours": "4 N at 1.91 to 1.96 Å", "spin_on_each_atom": {"HSE06": 0.008, "DD-PBE0": 0.008, "r²SCAN": 0.009, "PBEsol": 0.011, "PBEsol on the mesh": 0.011}, "spin_in_its_sphere_in_HSE06": {"s": 0.003, "p": 0.003, "d": 0.003}, "isotropic_a_MHz": {"HSE06": 13.9, "DD-PBE0": 15.1, "r²SCAN": 16.8, "PBEsol": 20.1, "PBEsol on the mesh": 18.7}, "axial_b_MHz": {"HSE06": 0.84, "DD-PBE0": 0.87, "r²SCAN": 0.88, "PBEsol": 0.97, "PBEsol on the mesh": 0.98}, "principal_values_in_HSE06_MHz": [15.6, 13.4, 12.7], "axis_of_b_in_HSE06": "-0.12 0.93 0.36", "quadrupole_coupling_eQVzz/h_MHz": {"HSE06": -13.4, "DD-PBE0": -13.1, "r²SCAN": -12.5, "PBEsol": -12.0, "PBEsol on the mesh": -12.0}, "η_in_HSE06": 0.42}, {"nucleus": "⁶⁹Ga", "count": 2, "place_Å": "3.21 -0.03 -0.61", "from_the_nearest_atom_with_the_most_spin_Å": 3.26, "neighbours": "4 N at 1.90 to 1.96 Å", "spin_on_each_atom": {"HSE06": 0.007, "DD-PBE0": 0.007, "r²SCAN": 0.008, "PBEsol": 0.01, "PBEsol on the mesh": 0.01}, "spin_in_its_sphere_in_HSE06": {"s": 0.002, "p": 0.003, "d": 0.003}, "isotropic_a_MHz": {"HSE06": 10.9, "DD-PBE0": 11.8, "r²SCAN": 12.4, "PBEsol": 14.6, "PBEsol on the mesh": 15.1}, "axial_b_MHz": {"HSE06": 0.77, "DD-PBE0": 0.79, "r²SCAN": 0.8, "PBEsol": 0.89, "PBEsol on the mesh": 0.9}, "principal_values_in_HSE06_MHz": [12.4, 10.5, 9.8], "axis_of_b_in_HSE06": "0.85 -0.34 0.40", "quadrupole_coupling_eQVzz/h_MHz": {"HSE06": -13.8, "DD-PBE0": -13.6, "r²SCAN": -13.1, "PBEsol": -12.6, "PBEsol on the mesh": -12.6}, "η_in_HSE06": 0.44}, {"nucleus": "⁶⁹Ga", "count": 2, "place_Å": "-1.56 -2.79 -0.62", "from_the_nearest_atom_with_the_most_spin_Å": 3.27, "neighbours": "4 N at 1.90 to 1.96 Å", "spin_on_each_atom": {"HSE06": 0.005, "DD-PBE0": 0.006, "r²SCAN": 0.006, "PBEsol": 0.008, "PBEsol on the mesh": 0.008}, "spin_in_its_sphere_in_HSE06": {"s": 0.002, "p": 0.002, "d": 0.002}, "isotropic_a_MHz": {"HSE06": 8.51, "DD-PBE0": 9.31, "r²SCAN": 9.73, "PBEsol": 11.6, "PBEsol on the mesh": 11.5}, "axial_b_MHz": {"HSE06": 0.67, "DD-PBE0": 0.68, "r²SCAN": 0.71, "PBEsol": 0.77, "PBEsol on the mesh": 0.78}, "principal_values_in_HSE06_MHz": [9.84, 8.25, 7.44], "axis_of_b_in_HSE06": "0.62 0.67 -0.40", "quadrupole_coupling_eQVzz/h_MHz": {"HSE06": -17.0, "DD-PBE0": -16.7, "r²SCAN": -16.2, "PBEsol": -15.5, "PBEsol on the mesh": -15.5}, "η_in_HSE06": 0.3}, {"nucleus": "⁶⁹Ga", "count": 2, "place_Å": "1.80 0.99 2.06", "from_the_nearest_atom_with_the_most_spin_Å": 3.81, "neighbours": "3 N at 1.94 to 1.95 Å and 1 As at 2.26 Å", "spin_on_each_atom": {"HSE06": 0.012, "DD-PBE0": 0.013, "r²SCAN": 0.014, "PBEsol": 0.019, "PBEsol on the mesh": 0.019}, "spin_in_its_sphere_in_HSE06": {"s": 0.002, "p": 0.004, "d": 0.002}, "isotropic_a_MHz": {"HSE06": 6.36, "DD-PBE0": 7.21, "r²SCAN": 6.8, "PBEsol": 10.8, "PBEsol on the mesh": 10.7}, "axial_b_MHz": {"HSE06": 0.67, "DD-PBE0": 0.74, "r²SCAN": 0.79, "PBEsol": 1.14, "PBEsol on the mesh": 1.12}, "principal_values_in_HSE06_MHz": [7.7, 6.1, 5.27], "axis_of_b_in_HSE06": "0.77 0.55 0.32", "quadrupole_coupling_eQVzz/h_MHz": {"HSE06": -6.33, "DD-PBE0": -6.23, "r²SCAN": -6.36, "PBEsol": -4.85, "PBEsol on the mesh": -4.92}, "η_in_HSE06": 0.19}, {"nucleus": "¹⁴N", "count": 1, "place_Å": "0.01 -0.04 -3.84", "from_the_nearest_atom_with_the_most_spin_Å": 2.69, "neighbours": "4 Ga at 1.95 to 1.98 Å", "spin_on_each_atom": {"HSE06": 0.032, "DD-PBE0": 0.034, "r²SCAN": 0.035, "PBEsol": 0.039, "PBEsol on the mesh": 0.04}, "spin_in_its_sphere_in_HSE06": {"s": 0.006, "p": 0.018}, "isotropic_a_MHz": {"HSE06": 4.65, "DD-PBE0": 4.95, "r²SCAN": 5.64, "PBEsol": 6.44, "PBEsol on the mesh": 5.99}, "core's_part_of_a_in_HSE06_MHz": -0.25, "axial_b_MHz": {"HSE06": 0.47, "DD-PBE0": 0.47, "r²SCAN": 0.46, "PBEsol": 0.44, "PBEsol on the mesh": 0.45}, "principal_values_in_HSE06_MHz": [5.59, 4.24, 4.12], "axis_of_b_in_HSE06": "0.00 0.08 1.00", "quadrupole_coupling_eQVzz/h_MHz": {"HSE06": -0.16, "DD-PBE0": -0.16, "r²SCAN": -0.16, "PBEsol": -0.16, "PBEsol on the mesh": -0.19}, "η_in_HSE06": 0.87}], "agreement_between_methods": {"about": "Each is against HSE06. The overlap is 1 − Σ|s − s′|/Σ(|s| + |s′|) over all atoms, and is 1 where their spins are the same. The counts and the mean are over the shells above that have a principal value of 5 MHz or more in HSE06, and the mean is of the changes' sizes, in the principal value whose axis lies nearest to that of HSE06's largest.", "DD-PBE0": {"overlap_of_the_atoms'_spins": 0.99, "shells_with_the_same_sign_of_a": "8 of 8", "same_strongest_shell": true, "mean_change_in_the_largest_principal_value_percent": 8}, "r²SCAN": {"overlap_of_the_atoms'_spins": 0.97, "shells_with_the_same_sign_of_a": "8 of 8", "same_strongest_shell": true, "mean_change_in_the_largest_principal_value_percent": 19}, "PBEsol": {"overlap_of_the_atoms'_spins": 0.93, "shells_with_the_same_sign_of_a": "8 of 8", "same_strongest_shell": true, "mean_change_in_the_largest_principal_value_percent": 40}}, "host_crystal": {"space_group": "P6_3mc", "primitive_cell_Å": ["3.1839 0.0000 0.0000", "-1.5920 2.7574 0.0000", "0.0000 0.0000 5.1846"], "supercell_matrix": [[3, -1, 1], [-2, -3, 2], [1, -2, -2]], "nearest_image_Å": 12.6}, "run_times": ["a rough start in PBEsol or PBEsol+U, an HSE06 relaxation, and the couplings in HSE06 and then in the three other methods, and in PBEsol on a mesh, in VASP (156 atoms): 26,877 s on 32 vCPUs (Intel Xeon)."]}